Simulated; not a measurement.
{"formula": "Mg2CdTeSe2", "space_group": "Cmc2_1", "property": "spin–orbit splittings at the band edges", "method": {"name": "r²SCAN with spin–orbit coupling", "program": "dft", "known_error": "In our tests on 11 semiconductors with no atom heavier than tellurium, r²SCAN's split-off energies were typically 5% under the measured ones (in Carrier and Wei, arXiv:cond-mat/0403409), while its gaps are usually too narrow, and its spin splittings have had only one test against measurement (Sakano et al., arXiv:1205.3005)."}, "notes": ["The bands, and so the gap, were made self-consistent with spin–orbit coupling, with no atom moved.", "The remaining notes are on the crystal's structure and ground state.", "The gap in r²SCAN+rVV10 is typically 20 to 30% too narrow, by our tests.", "With spin–orbit coupling a gap in r²SCAN+rVV10 is usually too narrow, so it needn't be nearer the real one than the gap without."], "structure": {"cell": {"a": 13.077, "b": 7.498, "c": 7.064}, "sites": [["Mg", "8b", 0.1778, 0.156, 0], ["Cd", "4a", 0, 0.3163, 0.4743], ["Te", "4a", 0, 0.3206, 0.8734], ["Se", "8b", 0.1733, 0.1613, 0.3641]], "relaxed_in": "r²SCAN+rVV10", "starting_structure": "a calculated one from the Alexandria database"}, "values": {"r²SCAN_gap_without_the_coupling_eV": 2.51, "r²SCAN_gap_with_the_coupling_eV": 2.34, "valence_top_at": "Γ", "conduction_bottom_at": "Γ", "valence_spin_splitting_meV": 0, "valence_spin_splitting_coefficient_α_eV_Å": 0.06, "conduction_spin_splitting_meV": 0, "conduction_spin_splitting_coefficient_α_eV_Å": 0.06}, "ground_state": {"method": "r²SCAN+rVV10", "program": "dft", "energy_above_hull_meV_per_atom": 57, "magnetic_order": "none"}, "notes_on_the_results": {"notes": ["Without the coupling, the valence edge at Γ has three levels within 84 meV. With it, the second pair of levels there lies 45 meV lower than the first, and the third 563 meV lower. The closest fit to one threefold level has a split-off energy of 537 meV. That doesn't count as a value, since without the coupling another level lies 481 meV lower, and the coupling here may be strong enough to mingle the two.", "Without the coupling, the conduction edge isn't a threefold level that lies clear of the other bands, so it gets no split-off energy.", "Spins at the valence edge: the band's two branches lie within 1 meV of each other. Near Γ they part by 2αk, with a linear coefficient α of 0.06 eV Å across [0 0 1] and next to nothing along it. The spins circle round the point at right angles to k, in Rashba's pattern. Their component along any one axis makes up at most 72% of their squared length, with each direction of k weighted by its splitting squared. But the spin–orbit field that splits the branches keeps less to one axis than the spins do, since they follow it more fully along some axes than along others. The field's share, which is the largest α² over the sum of α² along α's three principal axes, is 57%, and counts as the overall share. Rashba's pattern makes up 95% of the spins' squared length, with the same weights.", "Spins at the conduction edge: the band's two branches lie within 1 meV of each other. Near Γ they part by 2αk, with a linear coefficient α of 0.06 eV Å along [1 0 0], under 0.05 along [0 1 0], and next to nothing at right angles to both. The spins circle round the point at right angles to k, in Rashba's pattern. Their component along any one axis makes up at most 61% of their squared length, with each direction of k weighted by its splitting squared. Rashba's pattern makes up 99% of the spins' squared length, with the same weights."]}, "run_times": {"this_property": ["r²SCAN single point, 2 runs (12 atoms): 16 s (36 k-points) and 17 s (120 k-points) on 4 vCPUs.", "r²SCAN single point with band energies, 2 runs (12 atoms, 36 k-points): 12 s (bands at 4 k-points) and 41 s (bands at 51 k-points) on 4 vCPUs.", "r²SCAN+SOC single point with band energies (12 atoms, 36 k-points, with a search for the band edges over many further k-points): 64 s on 16 vCPUs (AMD EPYC).", "Together these used 23 vCPU-minutes."]}}